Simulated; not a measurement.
{"formula": "CsMnIn2Br5", "space_group": "I4/mcm", "property": "altermagnetism and spin splitting", "method": {"name": "r²SCAN+U+rVV10 (U = 1.7 eV on Mn)", "program": "dft", "known_error": "Its classing of a given order agreed with a second analysis for all 137 antiferromagnets in our tests, so it is as sure as the calculated order and structure."}, "notes": ["The remaining notes are on the crystal's structure and ground state.", "In our tests on five chlorides and bromides, the gap in r²SCAN with a U was up to 1.5 eV too narrow.", "r²SCAN+U+rVV10 can choose the wrong magnetic order, or give one to a crystal that really has none."], "values": {"is_altermagnet": false, "largest_spin_moment_within_a_sphere_μB": 4.4}, "structure": {"cell": {"a": 8.752, "c": 15.498}, "sites": [["Cs", "4a", 0, 0, 0.25], ["Mn", "4b", 0, 0.5, 0.25], ["In", "8h", 0.1576, 0.6576, 0], ["Br", "4c", 0, 0, 0], ["Br", "16l", 0.1568, 0.6568, 0.3524]], "relaxed_in": "r²SCAN+U+rVV10 (U = 1.7 eV on Mn)", "starting_structure": "a calculated one from the Alexandria database"}, "ground_state": {"method": "r²SCAN+U+rVV10", "program": "dft", "energy_above_hull_meV_per_atom": 42, "magnetic_order": "antiferromagnetic"}, "notes_on_the_results": {"notes": ["In the calculated order, spins are opposed in all of the Mn–Mn pairs at 6.19 Å and in all at 7.75 Å. The real crystal's pattern can be another.", "It isn't an altermagnet, since an inversion takes one spin's atoms to the other's, which makes the two spins' bands the same at every k-point. None of the orders that were searched is one."]}}